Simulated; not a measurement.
{"formula": "AgMn2Se4", "space_group": "P2/m", "property": "electric field gradients and quadrupole couplings", "method": {"name": "r²SCAN", "program": "dft", "known_error": "In our tests on 74 crystals, none a known magnet or with a U, 83 quadrupole couplings lay typically 10% from the measured ones, but small ones can be far off, and in four salts with nearly degenerate d orbitals Fe's Mössbauer splittings were mostly 1.6 to 3 times too large."}, "notes": ["The gradients are for atoms at rest. Vzz is the tensor's principal value of largest size. A coupling is the size of eQVzz/h, for the isotope's tabulated quadrupole moment Q (Stone, IAEA, INDC(NDS)-0833, 2021). A site's number counts its element's sites in the structure's order.", "The gradients are those of the magnetic state, whose order, uneven filling of the orbitals or slight distortion can give a site a gradient or an asymmetry that the structure's symmetry forbids. Where it makes a site's atoms differ, the largest is given. An NQR line leaves out the hyperfine field of that order, which would split it.", "The remaining notes are on the crystal's structure and ground state.", "Without a U, r²SCAN can turn an insulating sulfide or selenide with moments into a metal, as r²SCAN did GaV₄S₈ in our tests, though most such metals had no gap in HSE06 either.", "r²SCAN can give a metal moments that are too large, or that the real one lacks, and can choose the wrong order."], "caution": "Some of these results are doubtful; see the notes after them.", "structure": {"cell": {"a": 6.356, "b": 3.699, "c": 6.489, "beta": 91.78}, "sites": [["Ag", "1a", 0, 0, 0], ["Mn", "1c", 0, 0, 0.5], ["Mn", "1h", 0.5, 0.5, 0.5], ["Se", "2m", 0.3264, 0, 0.2877], ["Se", "2n", 0.1732, 0.5, 0.7233]], "relaxed_in": "r²SCAN", "starting_structure": "a calculated one from the Alexandria database"}, "values": {"sites": {"Ag": {"Vzz_1e21_V_per_m2": 1.92, "asymmetry": 0.99}, "Mn1": {"Vzz_1e21_V_per_m2": -1.03, "asymmetry": 0.5, "Vzz_axis": "at 12° to its shortest bond (to Se)", "isotope": "55Mn", "quadrupole_coupling_size_MHz": 8.25, "highest_NQR_line_MHz": 2.37}, "Mn2": {"Vzz_1e21_V_per_m2": 0.8, "asymmetry": 0.34, "Vzz_axis": "at 82° to its shortest bond (to Se)", "isotope": "55Mn", "quadrupole_coupling_size_MHz": 6.38, "highest_NQR_line_MHz": 1.87}, "Se1": {"Vzz_1e21_V_per_m2": 6.52, "asymmetry": 0.23}, "Se2": {"Vzz_1e21_V_per_m2": -6.69, "asymmetry": 0.2}}}, "ground_state": {"method": "r²SCAN", "program": "dft", "energy_above_hull_meV_per_atom": 21, "magnetic_order": "ferromagnetic"}, "notes_on_the_results": {"notes": ["At Mn2, a coarser mesh of k-points changes the gradient by 7%.", "By Löwdin's projections, Mn1's d orbitals hold 5.39 electrons, and dxy + dx²−y² − (dxz + dyz)/2 − dz² is +0.01, with z along the axis of Vzz; Mn2's d orbitals hold 5.38 electrons, and dxy + dx²−y² − (dxz + dyz)/2 − dz² is 0.00, with z along the axis of Vzz. These counts move charge from anions to cations, so they compare only between sites with like neighbours, and to about 0.03 electron. A positive imbalance makes Vzz more positive, but uneven p orbitals, which aren't counted, often outweigh it.", "At Ag, Se1 and Se2, a coarser mesh of k-points may change the gradient by up to a quarter, or by 0.04 × 10²¹ V/m² where it is small.", "Where the asymmetry is near 1, Vzz's sign and axis say little.", "The remaining notes are on the crystal's structure and ground state.", "The crystal lies 21 meV per atom above another structure of this formula, one from Alexandria in space group Fd-3m."]}, "run_times": {"this_property": ["r²SCAN single point with electric field gradients, 2 runs (7 atoms, spin-polarised): 87 s (1,176 k-points) and 3.6 min (2,592 k-points) on 16 vCPUs.", "r²SCAN single point (7 atoms, 560 k-points, spin-polarised): 64 s on 16 vCPUs (Intel Xeon).", "Together these used 98 vCPU-minutes."]}}